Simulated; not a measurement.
{"formula": "Fe2Mo3O8", "space_group": "Cmc2_1", "property": "the band gap in LAK, TASK, mTASK or HLE17, semilocal stand-ins for a hybrid", "method": {"name": "a meta-GGA made for gaps, starting from the crystal as relaxed in r²SCAN+U (U = 2.5 eV on Fe and 2.7 eV on Mo)", "program": "VASP 6.6.1", "settings": {"functional": "TASK"}, "run_in": "TASK", "in_general": "Each meta-GGA is self-consistent on the ground state's structure and magnetic order, without spin–orbit coupling. Against measured gaps, our mean signed errors for s–p semiconductors and for insulators over 4.5 eV were: TASK +0.1 and −0.5 eV, mTASK +0.4 and +0.5, LAK −0.2 and −2.4, HLE17 −0.3 and −1.7, and r²SCAN −0.6 and −2.5. All were low for oxides with empty d shells, and TASK averaged −0.7 in oxides and fluorides. VASP gives the levels, and our own scripts find the band edges. Any check in GPAW calls Libxc through a wrapper of our own for LAK and HLE17, and makes some of its PAW files afresh."}, "caution": "Some of these results are doubtful; see the notes after them.", "values": {"band_gap_in_TASK_in_eV": 0.16, "excess_of_the_least_direct_gap_over_the_band_gap_in_TASK_in_eV": 0.04}, "structure": {"cell": {"a": 5.778, "b": 10.014, "c": 10.13}, "sites": [["Fe", "4a", 0, 0.1684, 0], ["Fe", "4a", 0, 0.1685, 0.4403], ["Mo", "4a", 0, 0.3548, 0.7371], ["Mo", "8b", 0.2182, 0.4275, 0.2373], ["O", "4a", 0, 0.0152, 0.8528], ["O", "4a", 0, 0.1654, 0.6345], ["O", "4a", 0, 0.3333, 0.1218], ["O", "4a", 0, 0.4996, 0.3775], ["O", "8b", 0.2342, 0.2449, 0.8471], ["O", "8b", 0.2496, 0.0826, 0.1229]], "relaxed_in": "r²SCAN+U (U = 2.5 eV on Fe and 2.7 eV on Mo)", "starting_structure": "a measured one from the Crystallography Open Database"}, "notes_on_the_results": {"notes": ["Band gap in TASK, by VASP, on the structure and in the magnetic order that r²SCAN+U gave: 0.16 eV, indirect, from the zone-boundary point k = (0, 1, 0.5) to a point near k = (0.51, 0, 0.5). The least direct gap is 0.20 eV, at a point near k = (0.56, 0, 0.5). It has no U, but was started by a run in r²SCAN with one, in the ground state's filling of the d orbitals, and ended with markedly different occupations. Here k is in the reciprocal axes of the conventional cell.", "Band gap in r²SCAN+U itself, by our DFT code in the ground state: 1.56 eV, indirect, from a point near k = (0.27, 0, 0) to Γ.", "Moments within atomic spheres in TASK: Fe 3.48 to 3.67 μB (r²SCAN+U has 3.31 to 3.45)."], "on_the_method": {"caveats": ["The run that gave this gap has no U, but was started by a run in r²SCAN with one, in the ground state's filling of the d orbitals, and ended with markedly different occupations."]}}, "run_times": {"this_calculation": ["VASP, TASK ground state and band-edge search, including its r²SCAN+U start (26 atoms, 32 k-points, spin-polarised): 1.8 h on 16 vCPUs (AMD EPYC)."]}}